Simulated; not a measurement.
{"reaction": "[Ru(C₂O₄)(H₂O)₄]⁺ + e⁻ ⇌ [Ru(C₂O₄)(H₂O)₄]", "what": "Reduction of Ru(III) with 1 × oxalate, at a net charge of +1, to Ru(II), with no proton", "ligand": {"name": "oxalate", "as_a_neutral_molecule": "C₂H₂O₄", "SMILES_without_its_movable_protons,_and_with_its_donors_numbered": "[O-:1]C(=[O:2])C([O-:3])=[O:4]"}, "about": "An equilibrium in water at 25 °C and infinite dilution, of the sort that decides what wet etches, cleans and polishes dissolve and keep in solution. A complex here has one central atom, and is given in its lowest form found, with whatever number of bound waters that has. Ions and ligands are crossed to fill series, so many of these species would really precipitate, polymerise or react further, or form too slowly to be seen, and none of that is considered.", "series": ["Reduction of M(III) with 1 × oxalate, at a net charge of +1, to M(II), with no proton", "Reduction of Ru(III) with 1 × L, at a net charge of +1, to Ru(II), with no proton", "Reduction of Ru(III) with n × oxalate, at a net charge of +3 − 2n, to Ru(II), with no proton", "Reduction of Ru(III) with 1 × oxalate, at a net charge of q, to Ru(II), with no proton"], "method": {"solvent": "There are two models of the water, both inside a continuum. The fuller one gives each solute 12 explicit outer waters, beyond any that are bound to its centre. The other has no outer waters. The continuum has no hydrogen bonds, and hydrates small or highly charged ions too weakly, so without outer waters a reaction that neutralises charge is often too favourable by many powers of ten.", "structures": "The learned potential OrbMol-v2, with a cheap continuum and corrections from DFT, searched the number of bound waters, the donors, the protons' places, the shape and the conformation. The lowest forms were then relaxed in B3LYP-D4 by PySCF, in C-PCM water with SMD's radii, with def2-SVP on H to F, def2-TZVP on heavier atoms (less the main groups' f functions), and diffuse functions on N, chalcogens and halogens. They were ranked by their free energy in ωB97M-V, the main method, less 8 kJ/mol for each bound water, which is our estimate of its gain from outer waters. The lowest was given outer waters, as were any close second and any likely form with one or two more bound waters, which may last only among outer ones. The lowest of those was then taken, by that method and the potential's vibrations, or by DFT's own where those were in doubt. It's used in every method. The model with no outer waters uses the form from which that cluster was begun, which needn't be its own lowest. Except under its clusters, a species is described below as it is with no outer waters.", "outer_waters": "The learned potential searched about 250 arrangements of the outer waters on that form, and B3LYP-D4 relaxed the whole of the likeliest cluster in which the solute keeps its protons and ligands. Its vibrations are from one-sided differences of DFT's forces, less the potential's estimate of their anharmonic error. A solute X has the chemical potential of X(H₂O)₁₂, less that of (H₂O)₁₂ at a twelfth of the liquid's concentration. One minimum so stands for the liquid's many arrangements. Bound waters may come off as it relaxes, which leaves more than 12 outer ones, and those further ones are subtracted at water's own chemical potential. The solute's conformation isn't searched again among the waters, so it may keep an inner hydrogen bond that they would really open. A free ligand, or an ion with only water's ligands, usually has the mean of two or three independent searches. Any CCSD(T) value with outer waters is ωB97M-V's, plus what CCSD(T) changes in the reaction without them, in which each proton is for this counted as H₃O⁺ less H₂O. There is none if a species has another form among the waters.", "free_energies": "All methods share the terms for nuclear motion: a rigid rotor with B3LYP-D4's unscaled harmonic vibrations, from differences of its forces, with Grimme's free-rotor entropy for modes under about 100 cm⁻¹. Small imaginary wavenumbers, which waters' nearly free turns often give, count as real. The terms include the spin's multiplicity and the symmetry number, which for a complex and its clusters is that of its donors on the nearest ideal polyhedron, halved if it's chiral and its ligand isn't. A linear complex has the whole molecule's, if that is larger. Other forms, conformers and orbital degeneracy aren't counted. Solutes are at 1 mol/L, and water is the pure liquid.", "energies": "Final energies are single points by PySCF, in the def2-TZVPD basis with density fitting, in SMD's continuum of water at 25 °C, with SMD18's radii for Br and I and at least 2 Å for each metal. Elements past Kr have def2's scalar-relativistic core potentials, and there is no other relativity, no spin–orbit coupling and no counterpoise correction. The second continuum is C-PCM, with 1.2 times the van der Waals radii (1.32 Å for H, and at least 2.4 Å for metals) and no surface tensions. The values in a vacuum are on the same structures. There most ions with two or more negative charges don't bind their last electrons, which only the basis holds in. Open shells are unrestricted. Several fillings of the centre's open shell were tried where its levels lie close. ", "water": "With outer waters, a water molecule's chemical potential is the step from (H₂O)₁₂ to (H₂O)₁₃, by the means of about 16 searches of each. Without them, it's that of one molecule in the continuum, at 55.34 mol/L.", "protons": "With outer waters, the proton's chemical potential is calculated, as the step from (H₂O)₁₂ to H⁺(H₂O)₁₂. Without them it isn't calculated: its hydration free energy is −1112.5 kJ/mol, which Tissandier and colleagues derived from measurements (as given by Kelly, Cramer and Truhlar, J. Phys. Chem. B 111, 408).", "electrons": "The electron is at the standard hydrogen electrode, with H₂ gas at 1 bar calculated in the same method.", "properties": "Charges, spins and Wiberg's bond orders are of ωB97M-V's orbitals in SMD, in intrinsic atomic orbitals that are built on the free atoms' Hartree–Fock orbitals. The frontier levels are that calculation's too, where the lowest empty one is often a diffuse state, and the dipole is about the centre of mass.", "tests": "Of 464 species that were searched again with twice the starts, 13 came out over 14 kJ/mol lower with outer waters, which is 2.5 powers of ten in a constant, and 13 as much higher. The largest fall was 25 kJ/mol. Of 925 searches of outer waters on ions that had several, 1 ended over 25 kJ/mol above their middle one, or the lower of two. Such a stray is left out, but wouldn't be noticed in a complex with a ligand, which nearly always has only one. In 189 reactions with no outer waters, ωB97M-V/def2-QZVPPD was 2.9 kJ/mol from the main method on average (4.2% of their free energies' mean size). In 189 reactions with no outer waters, ωB97M-V by Psi4 was 0.9 kJ/mol from the main method on average (1.3% of their free energies' mean size).", "runs": "The runs below include those on rival forms, whose warnings needn't apply to the forms that are used."}, "results": [{"model": "with 12 outer waters", "equation": "[Ru(C₂O₄)(H₂O)₄]⁺ + e⁻ ⇌ [Ru(C₂O₄)(H₂O)₄]", "known_error": "Against 76 potentials that were measured, or follow from measured constants, ωB97M-V's values with 12 outer waters were 0.20 V off on average (34% of their mean size), with a mean error of +0.12. The other methods' average misses were: PBE0-D3(BJ) 0.19, r²SCAN-D4 0.31, CCSD(T) 0.08 (on 12). Between like-charged cases that differ only in the ion or the ligand, the 104 changes were off by 35% of their measured mean size, and 96% of the 83 of 0.2 V or more had the right sign. Within one oxidation state, the 46 changes were off by 14% of their measured mean size, and 100% of the 35 of 0.2 V or more had the right sign. The check of ωB97M-V, whose marks were 0.3 V, 50% and 85%, was passed. For the 4 with this case's charges, the mean error was +0.19. For the 5 with this ion, the mean error was +0.05, with a standard deviation of 0.07. Too few have this ligand to give an error for those.", "scatter": "Independent searches of one solute's outer waters scatter by about 6 kJ/mol, which here is a standard deviation of about 0.08 in the value.", "standard potential against the hydrogen electrode, in V": {"ωB97M-V": -0.03, "PBE0-D3(BJ)": -0.24, "r²SCAN-D4": -0.52}, "agreement": "The 3 methods agree in sign, and span 0.49. They share the structures and the model of the water, whose errors aren't in that spread."}, {"model": "with no outer waters", "equation": "[Ru(C₂O₄)(H₂O)₄]⁺ + e⁻ ⇌ [Ru(C₂O₄)(H₂O)₄]", "known_error": "Against 76 potentials that were measured, or follow from measured constants, ωB97M-V's values with no outer waters were 0.47 V off on average (83% of their mean size), with a mean error of +0.43. The other methods' average misses were: PBE0-D3(BJ) 0.36, r²SCAN-D4 0.27, LC-ωPBE-D3(BJ) 0.44, CCSD(T) 0.29 (on 12). Between like-charged cases that differ only in the ion or the ligand, the 104 changes were off by 29% of their measured mean size, and 99% of the 83 of 0.2 V or more had the right sign. Within one oxidation state, the 46 changes were off by 18% of their measured mean size, and 100% of the 35 of 0.2 V or more had the right sign. The check of ωB97M-V, whose marks were 0.3 V, 50% and 85%, was missed. For the 4 with this case's charges, the mean error was +0.48. For the 5 with this ion, the mean error was +0.47, with a standard deviation of 0.24. Too few have this ligand to give an error for those.", "standard potential against the hydrogen electrode, in V": {"ωB97M-V": 0.47, "PBE0-D3(BJ)": 0.12, "r²SCAN-D4": -0.14, "LC-ωPBE-D3(BJ)": 0.17}, "agreement": "The 4 methods differ in sign, and span 0.61, or 130% of ωB97M-V's value. They share the structures and the model of the water, whose errors aren't in that spread.", "in_another_continuum": {"ωB97M-V in C-PCM": 0.7}}], "free_energy's_parts_kJ_per_mol, with H₂ as the reductant": {"ωB97M-V energy in a vacuum": 871.6, "ωB97M-V SMD solvation": 222.7, "the protons' cited hydration": -1112.5, "B3LYP-D4 nuclear motion, with spin and symmetry": -27.2, "total with no outer waters": -45.4, "ωB97M-V change to the model with outer waters": 48.2, "total with 12 outer waters": 2.9}, "species": [{"species": "[Ru(C₂O₄)(H₂O)₄]⁺", "spin": "doublet", "spins_tried": ["doublet"], "ωB97M-V_⟨S²⟩": 0.754, "coordination_number": 6, "shape": "octahedral", "opposite_each_other": ["H₂O and H₂O", "H₂O and carboxyl O of C₂O₄", "H₂O and carboxyl O of C₂O₄"], "bonds_to_the_centre": [{"donor": "carboxyl O of C₂O₄", "B3LYP-D4_lengths_Å": [2.002, 2.013], "ωB97M-V_bond_orders": [0.49, 0.47]}, {"donor": "H₂O", "B3LYP-D4_lengths_Å": [2.041, 2.043, 2.103, 2.109], "ωB97M-V_bond_orders": [0.39, 0.38, 0.31, 0.3]}], "ωB97M-V_charges_e": {"Ru": 1.41, "C₂O₄": -1.31, "H₂O, on average": 0.23}, "ωB97M-V_spin_on_the_centre": 0.94, "most_positive_proton": {"on": "O", "ωB97M-V_charge_e": 0.454, "B3LYP-D4_bond_length_Å": 0.974}, "ωB97M-V_levels_eV": {"highest filled": -9.705, "lowest empty": -1.227}, "ωB97M-V_dipole_D": 25.93, "ωB97M-V_SMD_solvation_energy_kJ_per_mol": -541.6, "B3LYP-D4_zero_point_energy_kJ_per_mol": 340.9, "symmetry_number": 2, "searched": {"relaxations by the learned potential": 880, "constitutions ranked by DFT": 56, "forms that DFT began to relax": 24}, "other_forms": [{"form": "[Ru(C₂HO₄)(OH)(H₂O)₄]⁺", "spin": "doublet", "shape": "octahedral", "donors": {"carboxyl O of C₂HO₄": 1, "OH": 1, "H₂O": 4}, "the_ligands'_movable_protons_are_on": {"carboxyl O": 1}, "free_energy_above_it_with_no_outer_waters_kJ_per_mol": {"ωB97M-V": 28.1, "PBE0-D3(BJ)": 26.9, "r²SCAN-D4": 21.7, "LC-ωPBE-D3(BJ)": 33.1}}], "B3LYP-D4_harmonic_wavenumbers_cm⁻¹": "73 77 99 105 132 154 168 175 178 207 215 229 250 257 333 348 360 404 408 424 430 477 504 522 531 552 569 598 751 778 812 827 846 852 912 1250 1378 1593 1594 1596 1643 1699 1729 3694 3699 3717 3720 3774 3777 3789 3794", "B3LYP-D4_atoms_Å": "Ru 0.000 0.000 0.000; O -0.987 -0.189 -1.743; C -2.051 0.547 -1.843; O -2.786 0.582 -2.821; C -2.348 1.421 -0.588; O -1.484 1.291 0.376; O -3.323 2.158 -0.547; O 1.117 1.498 -0.820; O 0.944 0.229 1.872; O -1.116 -1.528 0.771; O 1.498 -1.404 -0.460; H 0.635 2.286 -1.132; H 1.889 1.807 -0.313; H 0.829 1.105 2.281; H 1.899 0.042 1.901; H -2.082 -1.405 0.787; H -0.849 -1.880 1.639; H 1.689 -1.503 -1.409; H 2.358 -1.292 -0.020", "its_clusters_with_outer_waters": [{"hydrogen_bonds_given_to_the_outer_waters": 8, "hydrogen_bonds_taken_from_them": 4, "ωB97M-V_charge_on_them_e": 0.54, "B3LYP-D4_bonds_to_the_centre_Å": {"carboxyl O of C₂O₄": [2.0, 2.066], "H₂O": [2.016, 2.039, 2.059, 2.12]}, "ωB97M-V_chemical_potential_less_that_with_no_outer_waters_kJ_per_mol": -66.1}], "the_first_cluster's_B3LYP-D4_atoms_Å": "Ru 0.000 0.000 0.000; O -1.334 0.405 -1.525; C -2.274 1.216 -1.186; O -3.169 1.617 -1.928; C -2.218 1.683 0.301; O -1.332 1.080 1.028; O -2.966 2.558 0.725; O 0.956 1.704 -0.499; O 1.211 -0.292 1.715; O -1.035 -1.705 0.426; O 1.360 -1.117 -1.069; H 1.061 1.915 -1.470; H 1.743 2.051 0.035; H 1.219 0.531 2.279; H 2.147 -0.497 1.457; H -1.200 -2.303 -0.369; H -0.658 -2.240 1.178; H 1.472 -0.905 -2.043; H 2.253 -1.143 -0.642; O -2.645 1.060 -4.624; H -2.156 0.215 -4.573; H -2.926 1.214 -3.693; O 3.510 -1.014 0.548; H 3.977 -1.816 0.827; H 4.182 -0.288 0.534; O 1.276 2.164 -3.096; H 0.510 2.526 -3.628; H 2.032 2.736 -3.295; O -1.150 -1.260 -3.652; H -0.199 -1.133 -3.851; H -1.293 -0.625 -2.910; O -0.752 3.039 -4.602; H -1.209 3.808 -4.228; H -1.444 2.329 -4.653; O 1.173 2.000 3.089; H 0.342 2.536 3.012; H 1.395 1.984 4.032; O 2.845 2.683 0.978; H 2.423 2.489 1.844; H 3.673 2.156 0.941; O 0.134 -2.705 2.596; H 0.762 -3.434 2.473; H 0.674 -1.887 2.528; O 1.541 -0.478 -3.616; H 2.351 -0.705 -4.097; H 1.521 0.512 -3.544; O 5.167 1.148 0.633; H 5.666 1.389 -0.164; H 5.822 1.142 1.349; O -1.465 -3.189 -1.704; H -0.801 -3.892 -1.784; H -1.312 -2.595 -2.481; O -1.065 3.586 2.825; H -1.778 3.239 2.252; H -1.503 3.810 3.660"}, {"species": "[Ru(C₂O₄)(H₂O)₄]", "spin": "singlet", "spins_tried": ["singlet"], "coordination_number": 6, "shape": "octahedral", "opposite_each_other": ["H₂O and H₂O", "H₂O and carboxyl O of C₂O₄", "H₂O and carboxyl O of C₂O₄"], "bonds_to_the_centre": [{"donor": "carboxyl O of C₂O₄", "B3LYP-D4_lengths_Å": [2.077, 2.079], "ωB97M-V_bond_orders": [0.37, 0.36]}, {"donor": "H₂O", "B3LYP-D4_lengths_Å": [2.14, 2.145, 2.168, 2.171], "ωB97M-V_bond_orders": [0.28, 0.28, 0.25, 0.25]}], "ωB97M-V_charges_e": {"Ru": 0.9, "C₂O₄": -1.53, "H₂O, on average": 0.16}, "most_positive_proton": {"on": "O", "ωB97M-V_charge_e": 0.435, "B3LYP-D4_bond_length_Å": 0.971}, "ωB97M-V_levels_eV": {"highest filled": -7.756, "lowest empty": 0.543}, "ωB97M-V_dipole_D": 26.78, "ωB97M-V_SMD_solvation_energy_kJ_per_mol": -318.9, "B3LYP-D4_zero_point_energy_kJ_per_mol": 333.9, "symmetry_number": 2, "searched": {"relaxations by the learned potential": 660, "constitutions ranked by DFT": 44, "forms that DFT began to relax": 11}, "other_forms": [{"form": "[Ru(C₂O₄)(H₂O)₅]", "spin": "singlet", "shape": "octahedral", "donors": {"carboxyl O of C₂O₄": 1, "H₂O": 5}, "free_energy_above_it_with_no_outer_waters_kJ_per_mol": {"ωB97M-V": 33.3, "PBE0-D3(BJ)": 32.2, "r²SCAN-D4": 33.2, "LC-ωPBE-D3(BJ)": 37.2}}], "B3LYP-D4_harmonic_wavenumbers_cm⁻¹": "33 52 65 78 85 105 116 126 135 149 162 171 203 226 288 337 347 364 367 375 385 468 518 522 554 561 573 587 666 671 698 712 788 848 906 1324 1420 1591 1594 1597 1603 1650 1657 3724 3733 3734 3739 3796 3802 3805 3809", "B3LYP-D4_atoms_Å": "Ru 0.000 0.000 0.000; O -0.507 0.816 -1.841; C -0.191 0.103 -2.858; O -0.409 0.409 -4.038; C 0.521 -1.250 -2.527; O 0.712 -1.475 -1.280; O 0.855 -2.010 -3.446; O -0.741 1.628 1.225; O -1.873 -1.032 0.084; O 1.895 1.001 -0.099; O 0.612 -0.954 1.852; H -1.167 1.347 2.052; H -1.402 2.181 0.777; H -2.641 -0.437 0.092; H -2.010 -1.610 -0.686; H 2.605 0.519 0.356; H 1.880 1.878 0.319; H 0.420 -0.435 2.650; H 0.181 -1.811 2.002", "its_clusters_with_outer_waters": [{"hydrogen_bonds_given_to_the_outer_waters": 8, "hydrogen_bonds_taken_from_them": 5, "ωB97M-V_charge_on_them_e": 0.18, "B3LYP-D4_bonds_to_the_centre_Å": {"carboxyl O of C₂O₄": [2.086, 2.087], "H₂O": [2.144, 2.15, 2.163, 2.165]}, "ωB97M-V_chemical_potential_less_that_with_no_outer_waters_kJ_per_mol": -24.9}], "the_first_cluster's_B3LYP-D4_atoms_Å": "Ru 0.000 0.000 0.000; O 0.766 0.776 -1.778; C 1.401 -0.062 -2.510; O 2.044 0.229 -3.530; C 1.309 -1.549 -2.049; O 0.681 -1.732 -0.944; O 1.803 -2.442 -2.747; O -0.648 1.872 0.873; O -1.922 -0.243 -0.932; O 1.962 0.292 0.814; O -0.703 -0.951 1.811; H -0.806 1.784 1.840; H -1.474 2.198 0.440; H -2.483 -0.856 -0.404; H -2.383 0.626 -0.960; H 2.044 0.042 1.771; H 2.138 1.262 0.778; H -0.742 -0.307 2.549; H -1.605 -1.331 1.674; O 1.825 3.036 0.722; H 2.008 3.527 -0.114; H 0.871 2.804 0.676; O 2.016 4.314 -1.700; H 2.345 3.816 -2.496; H 2.368 5.212 -1.784; O -0.966 -3.823 -0.308; H -0.314 -3.136 -0.590; H -1.199 -4.297 -1.121; O -2.838 -2.179 0.745; H -3.670 -2.586 1.028; H -2.272 -2.901 0.362; O 1.715 3.028 3.483; H 1.537 3.905 3.855; H 1.854 3.180 2.520; O 2.667 2.907 -3.945; H 2.472 1.956 -3.766; H 1.895 3.197 -4.479; O -0.451 3.114 -2.448; H 0.003 2.248 -2.295; H 0.198 3.758 -2.096; O -2.578 2.443 -0.905; H -1.903 2.825 -1.524; H -3.355 3.020 -0.940; O 0.177 3.526 -5.118; H 0.001 4.451 -5.346; H -0.170 3.416 -4.200; O -0.357 1.270 3.541; H -0.955 1.459 4.280; H 0.367 1.951 3.595; O 2.090 -0.437 3.437; H 1.837 -1.377 3.288; H 1.260 -0.006 3.715; O 1.114 -2.892 2.578; H 0.706 -3.493 3.219; H 0.379 -2.316 2.264"}], "run_times": ["a search by a learned potential (OrbMol-v2, with a cheap continuum), with single points by B3LYP-D4 in C-PCM water in PySCF, 3 runs (22 atoms): 250 to 410 s each on 16 vCPUs (AMD EPYC).", "relaxation of the likeliest forms by B3LYP-D4 in C-PCM water, in PySCF, 5 runs (22 atoms): 295 to 5,761 s each on 16 vCPUs (AMD EPYC, Intel Xeon).", "a search by a learned potential (OrbMol-v2, with a cheap continuum), with single points and forces by B3LYP-D4 in C-PCM water in PySCF, 4 runs (22 atoms): 353 to 788 s each on 16 vCPUs (AMD EPYC, Intel Xeon).", "a search by a learned potential (OrbMol-v2, with a cheap continuum), with single points by B3LYP-D4 in C-PCM water in PySCF (3 atoms): 18 s on 8 vCPUs (AMD EPYC).", "relaxation of the likeliest forms by B3LYP-D4 in C-PCM water, in PySCF (3 atoms): 17 s on 4 vCPUs (AMD EPYC).", "vibrations by B3LYP-D4 in C-PCM water, in PySCF, 2 runs (2 to 3 atoms): 5 to 7 s each on 4 vCPUs (AMD EPYC).", "def2-TZVPD single points in PySCF, in four functionals in SMD water, and in ωB97M-V also in C-PCM and a vacuum, 14 runs (2 to 22 atoms): 5 to 1,852 s each on 4 vCPUs (AMD EPYC, Intel Xeon).", "vibrations by B3LYP-D4 in C-PCM water, in PySCF, 5 runs (19 to 22 atoms): 419 to 819 s each on 16 vCPUs (AMD EPYC, Intel Xeon).", "a search of outer waters by a learned potential (OrbMol-v2, with a cheap continuum), 2 runs (55 atoms): 988 to 1,458 s each on 32 vCPUs (AMD EPYC).", "relaxation with outer waters by B3LYP-D4 in C-PCM water, in PySCF (55 atoms): 1,442 s on 32 vCPUs (AMD EPYC).", "vibrations with outer waters by B3LYP-D4 in C-PCM water, in PySCF, 7 runs (55 atoms): 1,557 to 2,338 s each on 32 vCPUs (AMD EPYC, Intel Xeon).", "def2-TZVPD single points in PySCF, in three functionals in SMD water, 2 runs (55 atoms): 926 to 992 s each on 32 vCPUs (AMD EPYC).", "relaxation of the likeliest forms by B3LYP-D4 in C-PCM water, in PySCF, 2 runs (22 atoms): 316 to 611 s each on 8 vCPUs (AMD EPYC).", "relaxation with outer waters by B3LYP-D4 in C-PCM water, in PySCF (55 atoms): 826 s on 16 vCPUs (AMD EPYC).", "relaxation by B3LYP-D4 in C-PCM water, in PySCF (2 atoms): 17 s on 4 vCPUs (AMD EPYC)."]}